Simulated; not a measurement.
{"formula": "La2PdCu3As4", "space_group": "P-4m2", "property": "optical response and colour of a metal", "method": {"name": "r²SCAN", "program": "dft", "known_error": "In our tests on 21 metals, its reflectance near 633 nm missed the measured one by 4 percentage points in the median, but by 19 to 28 in copper, TiN and AuAl₂, and in an earlier test by 38 in VN."}, "notes": ["The spectrum is that of independent particles, without local fields or spin–orbit coupling. The free electrons' damping isn't calculated, but taken as 0.1 eV. The transitions between bands are smeared by 0.1 eV, and their lifetimes, which would smooth peaks and dips, are left out.", "A reflectance is a flat surface's at normal incidence, and the colour is that of its mirror reflection in daylight. They and ε are means over polarisations. The film is free-standing and has that mean ε, and the sunlight is AM1.5G. The sphere is far smaller than the wavelength, and a value for a range is a mean over photon energy.", "r²SCAN puts the filled d bands of Cu too high, so any transitions from them begin too low, in a true metal by some tenths of an eV. r²SCAN misplaces the f levels of La, so the transitions from or to them are unreliable.", "The lowest plasmon is taken as the first energy at which ε₁ rises through zero with an ε₂ under 2, or under 5 if that zero is sharp. The strongest peak of energy loss can lie far higher. Over 8 eV ε₁ often grazes zero, so the plasmon can be many eV wide, and another zero could have counted. Its energy hasn't been tested against measurement."], "values": {"unscreened_plasma_energy_of_free_electrons_eV": 4.05, "least_unscreened_plasma_energy_over_polarisations_eV": 2.07, "polarisation_of_plasmon_and_onset": "across c", "lowest_plasmon_eV": 14.69, "interband_onset_eV": null, "reflectance_percent": {"450 nm": 51, "550 nm": 51, "633 nm": 52, "650 nm": 52}, "permittivity_at_633_nm": {"ε1": 5.1, "ε2": 21}, "interband_ε2": {"0.5 eV": 42, "0.75 eV": 24, "1 eV": 18, "1.25 eV": 13, "1.5 eV": 16, "2 eV": 21, "3 eV": 13, "5 eV": 8.0}, "colour_CIELAB": {"L*": 77, "a*": 0, "b*": 0, "C*": 1}, "sunlight_absorbed_by_an_opaque_piece_percent": 47, "daylight_through_a_10_nm_film_percent": 23, "width_of_hyperbolic_range_eV": 0.0, "absorption_of_a_small_sphere_in_water_um2_per_um3": {"400 to 700 nm": 15, "700 to 1350 nm": 5.9}, "mean_interband_ε2_from_800_to_2500_nm": 21}, "structure": {"cell": {"a": 4.361, "c": 9.833}, "sites": [["La", "2g", 0, 0.5, 0.2477], ["Pd", "1a", 0, 0, 0], ["Cu", "1b", 0.5, 0.5, 0], ["Cu", "2g", 0, 0.5, 0.6192], ["As", "1c", 0.5, 0.5, 0.5], ["As", "1d", 0, 0, 0.5], ["As", "2g", 0, 0.5, 0.8623]], "relaxed_in": "r²SCAN", "starting_structure": "a calculated one from the Alexandria database"}, "ground_state": {"method": "r²SCAN", "program": "dft", "energy_above_hull_meV_per_atom": 35, "magnetic_order": "none"}, "notes_on_the_results": {"notes": ["The free electrons' plasma energy is 4.05 eV (4.7 across c and 2.1 along c). The plasmon is given for light polarised across c, where the crystal conducts best. That polarisation's ε₁ first rises through zero at 1.39 eV, but with an ε₂ of 14 that is too damped to count as a plasmon. The lowest zero that is sharp, or has little loss, is the plasmon at 14.69 eV.", "Up to 8 eV, the mean ε₂ of the transitions between bands has local peaks of 21 at 1.9 eV and 9.3 at 6.0 eV. For light polarised across c, the ε₂ of the transitions between bands is already over 1 at 0.3 eV, the lowest energy that is looked at, so no onset is given. A clear window, in which it stays under 1 just above the plasmon, is looked for only where the plasmon lies under 5 eV.", "At 633 nm, depending on the polarisation, it reflects 51% across c and 53% along c, a contrast of 2 points.", "The absorption of a small sphere of it in water has no strong, clear peak between 0.5 and 5 eV, but rises to 60 μm² per μm³ by 5 eV. The sphere's plasmon needs ε₁ near −3.5 and a small ε₂.", "From 0.66 eV to 1.38 eV, ε₁ is negative for one polarisation and positive for another, and that is the widest of several such stretches. But to count as hyperbolic it has to be larger in size than ε₂ in both, and no such range is 0.05 eV wide. Within that stretch it comes nearest at 0.87 eV, where ε is −21 + 27i across c and 9.2 + 11i along c."]}, "run_times": {"this_property": ["r²SCAN single point with independent-particle optics (10 atoms, 294 k-points, 147-point k-mesh for the optics, 164 bands, k·p interpolation between the k-points): 2.0 min on 4 vCPUs (AMD EPYC)."]}}